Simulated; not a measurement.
{"molecule": "MoO2HCl", "what": "How chlorohydridodioxomolybdenum ionises, takes up an electron and breaks into ions, in the gas", "formula": "HClMoO2", "about": "Each species is calculated as one molecule in vacuum, in its lowest form found. Molecules are chosen to fill series, and some have never been made.", "series": ["The ions of MoO2ClX, in the gas", "The ions of MoOₙHCl, in the gas", "Ions by the loss of O from MoO2ClX, in the gas", "Ions by the loss of X from MoO2ClX, in the gas", "Ions by the loss of H from MoOₙHCl, in the gas", "Ions by the loss of Cl from MoO2ClX, in the gas", "Ions by the loss of Cl from MoOₙHCl, in the gas"], "method": {"program": "PySCF 2.15.1, with density fitting. Our own code converges most of its orbitals, by direct minimisation, moves the atoms, and does some of its sums in a faster order.", "structures": "Relaxed in ωB97X-D3(BJ) and def2-TZVP (def2-SVP on C and H past 12 atoms), with core potentials beyond Kr, and with diffuse s and p functions for an anion. Differences of its forces gave the harmonic vibrations. Hirshfeld's charges and spins rest on spherical, spin-restricted Hartree–Fock atoms in their ground configurations, with fractional fillings.", "search": "A neutral's shapes, conformers and spins were searched with the learned potential OrbMol-v2, and then with DFT. Each ion was relaxed in its likely spins, first in def2-SVP, from the neutral's structure, from forms that the potential proposed and, with up to 8 atoms, from stretched and bent ones. It's the lowest form that any start reached, even if its bonds changed. Other isomers weren't searched for, and may lie lower.", "energies": "Differences of single points on those structures, with all electrons and scalar relativity (X2C), in x2c-TZVPPall with diffuse s, p and d functions (on H, x2c-TZVPall with a diffuse s). Each electronic state is the lowest found in ωB97X-D3(BJ), and the other methods start from it. Open shells are unrestricted, and so is a singlet where that was found to lower it. The main method is ωB97M-V, whose VV10 term is added after convergence, and B2GP-PLYP is a double hybrid. Each species has the spin that is lowest in ωB97M-V, unless all three other functionals put another lower. PBE0, and r²SCAN more so, tend to spread a hole or an extra electron too widely, which makes such ions too stable. An anion counts only if it holds its electron, in ωB97M-V and at its own structure, since the energy of one that doesn't depends on the basis.", "CCSD(T)": "On BHandHLYP's determinant of the same state, in x2c-QZVPPall with diffuse s to f functions (on H, x2c-TZVPPall with diffuse s and p). The empty orbitals are cut to the natural ones with fillings over about 10⁻⁴, and MP2 adds the rest. The valence is correlated, with the outer core of groups 1 to 12 and the filled d shell of groups 13 and 14. It isn't extrapolated to a complete basis.", "shared_terms": "Every method's value includes the same spin–orbit shift, from two-component X2C with Boettger's screening, in a split-valence basis, with 30% exact and 70% non-collinear Slater exchange, whose spin part is scaled where a transition metal's spin would otherwise change. In tests that scaling itself lowered a state by up to 0.14 eV (2% of an ionisation energy), and which states had it isn't recorded. The shift can also miss much of a degenerate level's lowering, which matters most in small radicals of heavy metals. Adiabatic values and thresholds are for 0 K, with the same unscaled zero-point energies. Vertical ones have none. An affinity is positive where the anion lies below the neutral.", "neutrals_whose_search_was_refined_in_PBE0-D3(BJ)_in_dft": ["MoO2HCl", "MoO2Cl", "MoO2H"]}, "checks_against_measurements": ["On 24 measured vertical ionisation energies of transition metals' compounds (d⁰ and d¹⁰ halides and oxides, metallocenes and two carbonyls), ωB97M-V is off by a mean of 0.22 eV (2.3%), which passes the limit of 5% that was set beforehand, as do its trends. It had no case like this one, so this counts as unchecked.", "On 23 measured adiabatic ionisation energies of transition metals' compounds (small oxides, carbonyls, Cp compounds and three monofluorides), ωB97M-V is off by a mean of 0.22 eV (2.9%), which passes the limit of 5% that was set beforehand, as do its trends. It had no case like this one, so this counts as unchecked.", "On 36 measured adiabatic electron affinities of transition metals' compounds (mostly oxides and carbonyls, with only two halides), ωB97M-V is off by a mean of 0.20 eV (9.8%), which passes the limit of 12% that was set beforehand, as do its trends. It had no case like this one, so this counts as unchecked.", "On 14 measured vertical detachment energies (two thirds of them of metal halides' closed-shell anions), ωB97M-V is off by a mean of 0.13 eV (2.7%), but that is too few to judge. It gave no value for 1 more. Its mean signed error is -2.0%, and its largest is 0.22 eV. Its differences between related molecules are 17% off, and 5 of the 5 that are clearly not zero have the right sign. The other methods' mean errors are PBE0-D3(BJ) 11.1% on 14, r²SCAN-D4 15.0% on 14, B2GP-PLYP-D3(BJ) 5.4% on 14, CCSD(T) 1.2% on 14.", "On 16 measured thresholds of dissociative ionisation (of halomethanes, three hydrides and three carbonyls), ωB97M-V is off by a mean of 0.25 eV (2.1%), which passes the limit of 3% that was set beforehand, as do its trends. It had no case like this one, so this counts as unchecked.", "Vertical affinities and the other thresholds have no check of their own."], "check_of_the_search": "120 of these molecules, of up to 25 atoms, were drawn at random and calculated again from other starts, with twice the search. Of 63 main-group ones, 59 kept their ionisation energies and adiabatic affinity within 0.05 eV (about 0.5% of an ionisation energy), and in 1 a value changed by over 0.2 eV or only one search found the ion. Of 57 with a transition metal, 54 kept their ionisation energies and adiabatic affinity within 0.05 eV (about 0.5% of an ionisation energy), and in none a value changed by over 0.2 eV or only one search found the ion.", "check_in_a_second_code": "Psi4 1.11 repeated ωB97M-V's single points for 56 small molecules drawn at random, from its own first guess and with no search for the electronic state. Of 99 adiabatic ionisation energies and affinities, 88 agree within 0.02 eV (about 0.2% of an ionisation energy, or 1% of an affinity), and 9 differ by over 0.1 eV. In 8 of those Psi4's total energies are the higher, as they would be if it stopped in a higher state. The median difference is 0.3 meV. ", "doubts": ["Some of these results are doubtful; see the notes after them."], "ionisation": {"vertical_ionisation_energy": {"eV": {"ωB97M-V": 12.04, "PBE0-D3(BJ)": 11.85, "r²SCAN-D4": 11.74, "B2GP-PLYP-D3(BJ)": 12.54, "CCSD(T)": 12.16}, "agreement": "They agree on its sign, and span 0.80 eV (7% of ωB97M-V's).", "of_which_eV": {"spin–orbit": 0.0}}, "adiabatic_ionisation_energy": {"the_ion_is": "rearranged", "eV": {"ωB97M-V": 8.74, "PBE0-D3(BJ)": 8.74, "r²SCAN-D4": 8.89, "B2GP-PLYP-D3(BJ)": 9.05, "CCSD(T)": 9.02}, "agreement": "They agree on its sign, and span 0.31 eV (4% of ωB97M-V's).", "of_which_eV": {"zero-point": 0.07, "spin–orbit": 0.0}}, "the_ion's_relaxation_from_the_neutral's_structure_in_ωB97M-V_eV": -3.37, "the_orbital_that_is_emptied_in_ωB97M-V": {"percent_on": {"O 2p": 97}, "rms_radius_Å": 1.6, "without_that_electron_it_is_a": "doublet"}, "notes": ["MoO2HCl⁺ has 1 stretched or broken Mo–H bond (2.65 Å) and 1 new O–H contact at a bonding distance (0.97 Å).", "A spectrum is unlikely to show the adiabatic value, since that form is so unlike the neutral, and a barrier may lie between them.", "In the search's def2-SVP, the lowest form with the neutral's bonds is a doublet 3.1 eV higher, which may not be a minimum."]}, "attachment": {"vertical_electron_affinity": {"eV": {"ωB97M-V": 2.01, "PBE0-D3(BJ)": 1.9, "r²SCAN-D4": 1.7, "B2GP-PLYP-D3(BJ)": 1.59, "CCSD(T)": 1.75}, "agreement": "They agree on its sign, and span 0.42 eV (21% of ωB97M-V's).", "of_which_eV": {"spin–orbit": 0.0}}, "adiabatic_electron_affinity": {"eV": {"ωB97M-V": 2.59, "PBE0-D3(BJ)": 2.46, "r²SCAN-D4": 2.32, "B2GP-PLYP-D3(BJ)": 2.24, "CCSD(T)": 2.4}, "agreement": "They agree on its sign, and span 0.35 eV (14% of ωB97M-V's).", "of_which_eV": {"zero-point": 0.04, "spin–orbit": 0.0}}, "anion's_vertical_detachment_energy": {"eV": {"ωB97M-V": 3.04, "PBE0-D3(BJ)": 2.9, "r²SCAN-D4": 2.66, "B2GP-PLYP-D3(BJ)": 2.54, "CCSD(T)": 2.72}, "agreement": "They agree on its sign, and span 0.50 eV (16% of ωB97M-V's).", "of_which_eV": {"spin–orbit": 0.0}}, "the_ion's_relaxation_from_the_neutral's_structure_in_ωB97M-V_eV": -0.54, "the_extra_electron's_orbital_in_the_relaxed_anion_in_ωB97M-V": {"percent_on": {"Mo 4d": 66, "O 2p": 18, "Cl 3p": 10, "beyond the free atoms' filled and partly filled shells": 5}, "rms_radius_Å": 1.5, "without_that_electron_it_is_a": "singlet"}}, "breaking": {"a_threshold_is": "The least energy that an electron has to bring, for two parts at rest in their lowest forms. An ion can appear later than that, since no barrier or rate of breaking is calculated, and attachment happens only at the molecule's resonances, which aren't calculated either. A negative threshold means that the step gives out energy. To break a bond into neutrals or an ion pair, an electron usually has to excite the molecule first, which can take several eV more than the energy given. Only the breaks that are listed were calculated, and another, such as one within a ligand or the loss of H2 or HX, may need less.", "breaks": [{"parts": [{"species": "Mo(O)HCl", "name": "chlorohydridooxomolybdenum", "spins": {"Mo(O)HCl": "triplet", "Mo(O)HCl⁺": "quartet", "Mo(O)HCl⁻": "doublet"}, "in_ωB97M-V_eV": {"adiabatic ionisation energy, to Mo(O)HCl⁺ (rearranged)": 8.47, "adiabatic electron affinity": 1.79}, "notes": ["Mo(O)HCl⁺ has 1 stretched or broken Mo–H bond (2.65 Å) and 1 new O–H contact at a bonding distance (0.97 Å).", "In the search's def2-SVP, the lowest form with the neutral's bonds is a doublet 0.5 eV higher, which may not be a minimum."]}, {"species": "O", "name": "oxygen atom", "spins": {"O": "triplet", "O⁺": "quartet", "O⁻": "doublet"}, "in_ωB97M-V_eV": {"adiabatic ionisation energy": 13.79, "adiabatic electron affinity": 1.47}}], "thresholds": [{"bond dissociation energy at 0 K": "MoO2HCl → Mo(O)HCl + O", "eV": {"ωB97M-V": 6.03, "PBE0-D3(BJ)": 6.07, "r²SCAN-D4": 6.56, "B2GP-PLYP-D3(BJ)": 6.6, "CCSD(T)": 6.4}, "agreement": "They agree on its sign, and span 0.57 eV (9% of ωB97M-V's).", "of_which_eV": {"zero-point": -0.14, "spin–orbit": 0.0}}, {"dissociative ionisation": "e⁻ + MoO2HCl → Mo(O)HCl⁺ (rearranged) + O + 2 e⁻", "eV": {"ωB97M-V": 14.5, "PBE0-D3(BJ)": 14.48, "r²SCAN-D4": 15.09, "B2GP-PLYP-D3(BJ)": 15.32, "CCSD(T)": 15.08}, "agreement": "They agree on its sign, and span 0.84 eV (6% of ωB97M-V's).", "of_which_eV": {"zero-point": -0.02, "spin–orbit": 0.0}, "dissociation_energy_of_MoO2HCl⁺_into_these_in_ωB97M-V_eV": 5.76}, {"dissociative ionisation": "e⁻ + MoO2HCl → Mo(O)HCl + O⁺ + 2 e⁻", "eV": {"ωB97M-V": 19.81, "PBE0-D3(BJ)": 19.9, "r²SCAN-D4": 20.24, "B2GP-PLYP-D3(BJ)": 20.24, "CCSD(T)": 19.91}, "agreement": "They agree on its sign, and span 0.43 eV (2% of ωB97M-V's).", "of_which_eV": {"zero-point": -0.14, "spin–orbit": 0.0}, "dissociation_energy_of_MoO2HCl⁺_into_these_in_ωB97M-V_eV": 11.07}, {"dissociative attachment": "e⁻ + MoO2HCl → Mo(O)HCl⁻ + O", "eV": {"ωB97M-V": 4.23, "PBE0-D3(BJ)": 4.49, "r²SCAN-D4": 5.02, "B2GP-PLYP-D3(BJ)": 4.92, "CCSD(T)": 4.66}, "agreement": "They agree on its sign, and span 0.79 eV (19% of ωB97M-V's).", "of_which_eV": {"zero-point": -0.16, "spin–orbit": -0.01}, "dissociation_energy_of_MoO2HCl⁻_into_these_in_ωB97M-V_eV": 6.82}, {"dissociative attachment": "e⁻ + MoO2HCl → Mo(O)HCl + O⁻", "eV": {"ωB97M-V": 4.56, "PBE0-D3(BJ)": 4.7, "r²SCAN-D4": 5.07, "B2GP-PLYP-D3(BJ)": 5.22, "CCSD(T)": 5.01}, "agreement": "They agree on its sign, and span 0.66 eV (14% of ωB97M-V's).", "of_which_eV": {"zero-point": -0.14, "spin–orbit": 0.0}, "dissociation_energy_of_MoO2HCl⁻_into_these_in_ωB97M-V_eV": 7.15}, {"ion pair": "e⁻ + MoO2HCl → Mo(O)HCl⁺ (rearranged) + O⁻ + e⁻", "eV": {"ωB97M-V": 13.03, "PBE0-D3(BJ)": 13.12, "r²SCAN-D4": 13.6, "B2GP-PLYP-D3(BJ)": 13.94, "CCSD(T)": 13.69}, "agreement": "They agree on its sign, and span 0.91 eV (7% of ωB97M-V's).", "of_which_eV": {"zero-point": -0.02, "spin–orbit": 0.0}}]}, {"parts": [{"species": "MoO2Cl", "name": "chlorodioxomolybdenum", "spins": {"MoO2Cl": "doublet", "MoO2Cl⁺": "singlet", "MoO2Cl⁻": "triplet"}, "in_ωB97M-V_eV": {"adiabatic ionisation energy": 9.43, "adiabatic electron affinity": 2.57}}, {"species": "H", "name": "hydrogen atom", "spins": {"H": "doublet", "H⁺": "singlet", "H⁻": "singlet"}, "in_ωB97M-V_eV": {"adiabatic ionisation energy": 13.45, "adiabatic electron affinity": 0.76}}], "thresholds": [{"bond dissociation energy at 0 K": "MoO2HCl → MoO2Cl + H", "eV": {"ωB97M-V": 2.92, "PBE0-D3(BJ)": 2.86, "r²SCAN-D4": 2.97, "B2GP-PLYP-D3(BJ)": 2.98, "CCSD(T)": 2.98}, "agreement": "They agree on its sign, and span 0.12 eV (4% of ωB97M-V's).", "of_which_eV": {"zero-point": -0.22, "spin–orbit": 0.0}}, {"dissociative ionisation": "e⁻ + MoO2HCl → MoO2Cl⁺ + H + 2 e⁻", "eV": {"ωB97M-V": 12.35, "PBE0-D3(BJ)": 12.21, "r²SCAN-D4": 12.19, "B2GP-PLYP-D3(BJ)": 12.05, "CCSD(T)": 12.27}, "agreement": "They agree on its sign, and span 0.30 eV (2% of ωB97M-V's).", "of_which_eV": {"zero-point": -0.19, "spin–orbit": 0.0}, "dissociation_energy_of_MoO2HCl⁺_into_these_in_ωB97M-V_eV": 3.61}, {"dissociative ionisation": "e⁻ + MoO2HCl → MoO2Cl + H⁺ + 2 e⁻", "eV": {"ωB97M-V": 16.37, "PBE0-D3(BJ)": 16.5, "r²SCAN-D4": 16.57, "B2GP-PLYP-D3(BJ)": 16.56, "CCSD(T)": 16.58}, "agreement": "They agree on its sign, and span 0.21 eV (1% of ωB97M-V's).", "of_which_eV": {"zero-point": -0.22, "spin–orbit": 0.0}, "dissociation_energy_of_MoO2HCl⁺_into_these_in_ωB97M-V_eV": 7.63}, {"dissociative attachment": "e⁻ + MoO2HCl → MoO2Cl⁻ + H", "eV": {"ωB97M-V": 0.35, "PBE0-D3(BJ)": 0.38, "r²SCAN-D4": 0.64, "B2GP-PLYP-D3(BJ)": 0.7, "CCSD(T)": 0.57}, "agreement": "They agree on its sign, and span 0.35 eV (100% of ωB97M-V's).", "of_which_eV": {"zero-point": -0.24, "spin–orbit": 0.0}, "dissociation_energy_of_MoO2HCl⁻_into_these_in_ωB97M-V_eV": 2.94}, {"dissociative attachment": "e⁻ + MoO2HCl → MoO2Cl + H⁻", "eV": {"ωB97M-V": 2.15, "PBE0-D3(BJ)": 2.28, "r²SCAN-D4": 2.29, "B2GP-PLYP-D3(BJ)": 2.48, "CCSD(T)": 2.26}, "agreement": "They agree on its sign, and span 0.33 eV (15% of ωB97M-V's).", "of_which_eV": {"zero-point": -0.22, "spin–orbit": 0.0}, "dissociation_energy_of_MoO2HCl⁻_into_these_in_ωB97M-V_eV": 4.75}, {"ion pair": "e⁻ + MoO2HCl → MoO2Cl⁺ + H⁻ + e⁻", "eV": {"ωB97M-V": 11.59, "PBE0-D3(BJ)": 11.62, "r²SCAN-D4": 11.51, "B2GP-PLYP-D3(BJ)": 11.54, "CCSD(T)": 11.55}, "agreement": "They agree on its sign, and span 0.11 eV (1% of ωB97M-V's).", "of_which_eV": {"zero-point": -0.19, "spin–orbit": 0.0}}]}, {"parts": [{"species": "MoO2H", "name": "hydridodioxomolybdenum", "spins": {"MoO2H": "doublet", "MoO2H⁺": "triplet", "MoO2H⁻": "triplet"}, "in_ωB97M-V_eV": {"adiabatic ionisation energy, to MoO2H⁺ (rearranged)": 7.8, "adiabatic electron affinity": 2.33}, "notes": ["MoO2H⁺ has 1 stretched or broken Mo–H bond (2.69 Å) and 1 new O–H contact at a bonding distance (0.97 Å).", "In the search's def2-SVP, the lowest form with the neutral's bonds is a singlet 1.3 eV higher, which may not be a minimum."]}, {"species": "Cl", "name": "chlorine atom", "spins": {"Cl": "doublet", "Cl⁺": "triplet", "Cl⁻": "singlet"}, "in_ωB97M-V_eV": {"adiabatic ionisation energy": 12.99, "adiabatic electron affinity": 3.59}}], "thresholds": [{"bond dissociation energy at 0 K": "MoO2HCl → MoO2H + Cl", "eV": {"ωB97M-V": 4.42, "PBE0-D3(BJ)": 4.46, "r²SCAN-D4": 4.59, "B2GP-PLYP-D3(BJ)": 4.6, "CCSD(T)": 4.51}, "agreement": "They agree on its sign, and span 0.18 eV (4% of ωB97M-V's).", "of_which_eV": {"zero-point": -0.07, "spin–orbit": -0.04}}, {"dissociative ionisation": "e⁻ + MoO2HCl → MoO2H⁺ (rearranged) + Cl + 2 e⁻", "eV": {"ωB97M-V": 12.22, "PBE0-D3(BJ)": 12.39, "r²SCAN-D4": 12.91, "B2GP-PLYP-D3(BJ)": 12.82, "CCSD(T)": 12.68}, "agreement": "They agree on its sign, and span 0.69 eV (6% of ωB97M-V's).", "of_which_eV": {"zero-point": 0.02, "spin–orbit": -0.04}, "dissociation_energy_of_MoO2HCl⁺_into_these_in_ωB97M-V_eV": 3.48}, {"dissociative ionisation": "e⁻ + MoO2HCl → MoO2H + Cl⁺ + 2 e⁻", "eV": {"ωB97M-V": 17.41, "PBE0-D3(BJ)": 17.43, "r²SCAN-D4": 17.62, "B2GP-PLYP-D3(BJ)": 17.48, "CCSD(T)": 17.41}, "agreement": "They agree on its sign, and span 0.21 eV (1% of ωB97M-V's).", "of_which_eV": {"zero-point": -0.07, "spin–orbit": -0.02}, "dissociation_energy_of_MoO2HCl⁺_into_these_in_ωB97M-V_eV": 8.67}, {"dissociative attachment": "e⁻ + MoO2HCl → MoO2H⁻ + Cl", "eV": {"ωB97M-V": 2.09, "PBE0-D3(BJ)": 2.22, "r²SCAN-D4": 2.46, "B2GP-PLYP-D3(BJ)": 2.57, "CCSD(T)": 2.3}, "agreement": "They agree on its sign, and span 0.48 eV (23% of ωB97M-V's).", "of_which_eV": {"zero-point": -0.13, "spin–orbit": -0.04}, "dissociation_energy_of_MoO2HCl⁻_into_these_in_ωB97M-V_eV": 4.68}, {"dissociative attachment": "e⁻ + MoO2HCl → MoO2H + Cl⁻", "eV": {"ωB97M-V": 0.83, "PBE0-D3(BJ)": 0.94, "r²SCAN-D4": 1.02, "B2GP-PLYP-D3(BJ)": 1.09, "CCSD(T)": 0.99}, "agreement": "They agree on its sign, and span 0.26 eV (31% of ωB97M-V's).", "of_which_eV": {"zero-point": -0.07, "spin–orbit": 0.0}, "dissociation_energy_of_MoO2HCl⁻_into_these_in_ωB97M-V_eV": 3.43}, {"ion pair": "e⁻ + MoO2HCl → MoO2H⁺ (rearranged) + Cl⁻ + e⁻", "eV": {"ωB97M-V": 8.63, "PBE0-D3(BJ)": 8.87, "r²SCAN-D4": 9.34, "B2GP-PLYP-D3(BJ)": 9.31, "CCSD(T)": 9.16}, "agreement": "They agree on its sign, and span 0.71 eV (8% of ωB97M-V's).", "of_which_eV": {"zero-point": 0.02, "spin–orbit": 0.0}}]}], "notes": ["In ωB97M-V the lowest dissociative ionisation here is e⁻ + MoO2HCl → MoO2H⁺ (rearranged) + Cl + 2 e⁻, at 12.22 eV. Another is lower in PBE0-D3(BJ), r²SCAN-D4, B2GP-PLYP-D3(BJ) and CCSD(T).", "Of the thresholds given, the lowest whose ion keeps its own bonds is e⁻ + MoO2HCl → MoO2Cl⁺ + H + 2 e⁻, at 12.35 eV.", "In ωB97M-V the lowest dissociative attachment here is e⁻ + MoO2HCl → MoO2Cl⁻ + H, at 0.35 eV. It's the lowest in the other methods too."]}, "structures": [{"species": "MoO2HCl", "spin": "singlet", "in_ωB97X-D3(BJ)": {"parts": [{"part": "Mo", "count": 1, "Hirshfeld_charge_e": 0.86}, {"part": "O", "count": 2, "distances_Å": {"Mo–O": 1.66}, "Hirshfeld_charge_e": -0.31}, {"part": "H", "count": 1, "distances_Å": {"Mo–H": 1.702}, "Hirshfeld_charge_e": -0.09}, {"part": "Cl", "count": 1, "distances_Å": {"Mo–Cl": 2.244}, "Hirshfeld_charge_e": -0.16}], "angles_degrees": {"Cl–Mo–H": [111], "Cl–Mo–O": [114], "H–Mo–O": [104], "O–Mo–O": [108]}, "zero_point_energy_eV": 0.415, "harmonic_wavenumbers_cm⁻¹": "187 195 350 459 635 672 1071 1111 2010", "atoms_Å": "Mo 0.000 0.000 0.000; O 0.555 -1.563 0.057; O 0.207 0.574 -1.543; H 1.129 0.877 0.924; Cl -2.076 0.270 0.810"}}, {"species": "MoO2HCl⁺", "spin": "doublet", "⟨S²⟩_in_ωB97M-V": 0.75, "starts_relaxed": {"by the learned potential": 24, "by DFT": 12}, "in_ωB97X-D3(BJ)": {"parts": [{"part": "Mo", "count": 1, "Hirshfeld_charge_e": 1.13, "Hirshfeld_spin": 0.93}, {"part": "O", "count": 1, "distances_Å": {"Mo–O": 1.793}, "Hirshfeld_charge_e": -0.24, "Hirshfeld_spin": 0.04}, {"part": "O", "count": 1, "distances_Å": {"Mo–O": 1.623}, "Hirshfeld_charge_e": -0.17, "Hirshfeld_spin": -0.01}, {"part": "H", "count": 1, "distances_Å": {"Mo–H": 2.654}, "Hirshfeld_charge_e": 0.27, "Hirshfeld_spin": 0.0}, {"part": "Cl", "count": 1, "distances_Å": {"Mo–Cl": 2.176}, "Hirshfeld_charge_e": 0.03, "Hirshfeld_spin": 0.04}], "angles_degrees": {"Cl–Mo–H": [119], "Cl–Mo–O": [111, 117], "H–Mo–O": [12, 103], "O–Mo–O": [114]}, "zero_point_energy_eV": 0.484, "harmonic_wavenumbers_cm⁻¹": "128 181 268 312 503 604 860 1157 3791", "atoms_Å": "Mo 0.000 0.000 0.000; O 1.522 -0.191 0.928; O 0.233 0.195 -1.594; H 2.474 -0.011 0.961; Cl -1.436 1.440 0.774"}}, {"species": "MoO2HCl⁻", "spin": "doublet", "⟨S²⟩_in_ωB97M-V": 0.75, "starts_relaxed": {"by the learned potential": 24, "by DFT": 10}, "in_ωB97X-D3(BJ)": {"parts": [{"part": "Mo", "count": 1, "Hirshfeld_charge_e": 0.54, "Hirshfeld_spin": 0.82}, {"part": "O", "count": 2, "distances_Å": {"Mo–O": 1.709}, "Hirshfeld_charge_e": -0.49, "Hirshfeld_spin": 0.03}, {"part": "H", "count": 1, "distances_Å": {"Mo–H": 1.718}, "Hirshfeld_charge_e": -0.17, "Hirshfeld_spin": 0.02}, {"part": "Cl", "count": 1, "distances_Å": {"Mo–Cl": 2.372}, "Hirshfeld_charge_e": -0.4, "Hirshfeld_spin": 0.09}], "angles_degrees": {"Cl–Mo–H": [93], "Cl–Mo–O": [114], "H–Mo–O": [105, 106], "O–Mo–O": [119]}, "zero_point_energy_eV": 0.374, "harmonic_wavenumbers_cm⁻¹": "153 177 290 376 535 663 953 1010 1875", "atoms_Å": "Mo 0.000 0.000 0.000; O 0.580 -1.593 0.217; O 0.159 0.752 -1.527; H 0.907 0.970 1.091; Cl -2.059 0.447 1.090"}}], "notes_on_the_results": {"doubts": ["ωB97M-V is 0.66 eV from CCSD(T) for e⁻ + MoO2HCl → Mo(O)HCl⁺ (rearranged) + O⁻ + e⁻ (and over 0.35 eV for 6 more thresholds), so the main value is unsure.", "CCSD(T) is unsure, since its triples move it by 1.10 eV for e⁻ + MoO2HCl → Mo(O)HCl⁺ (rearranged) + O + 2 e⁻ (and over 0.6 eV for 7 more thresholds).", "The singlet of MoO2Cl⁻ lies too close to its triplet to be sure of its spin.", "In the reference determinant of B2GP-PLYP-D3(BJ), MoO2HCl⁺ at the neutral's structure is a mixture of spins (⟨S²⟩ is 0.96, against 0.75 for a pure doublet), which makes B2GP-PLYP-D3(BJ) less sure."]}, "run_times": ["ωB97X-D3(BJ) relaxations of a neutral species, with its vibrations, and its single points in four functionals and with spin–orbit coupling, and its ions at that structure, its Hartree–Fock orbitals and its dipole in small fields, in PySCF, 7 runs (1 to 5 atoms): 6 to 1,037 s each on 4 vCPUs (AMD EPYC, Intel Xeon).", "CCSD(T) in a quadruple-zeta basis, in PySCF, 12 runs (4 to 5 atoms): 53 to 633 s each on 16 vCPUs (AMD EPYC, Intel Xeon).", "search over the ions' shapes, conformers and spins, with the learned potential OrbMol-v2, 4 runs (4 to 5 atoms): 28 to 31 s each on 4 vCPUs (AMD EPYC, Intel Xeon).", "ωB97X-D3(BJ) relaxations of a cation, with its vibrations, and its single points in four functionals and with spin–orbit coupling, in PySCF, 7 runs (1 to 5 atoms): 4 to 499 s each on 4 vCPUs (AMD EPYC, Intel Xeon).", "ωB97X-D3(BJ) relaxations of an anion, with its vibrations, and its single points in four functionals and with spin–orbit coupling, in PySCF, 7 runs (1 to 5 atoms): 4 to 722 s each on 4 vCPUs (AMD EPYC, Intel Xeon).", "search over shapes, conformers and spins, with the learned potential OrbMol-v2 (4 atoms): 15 s on 4 vCPUs (AMD EPYC).", "CCSD(T) in a quadruple-zeta basis, in PySCF, 12 runs (4 atoms): 69 to 352 s each on 8 vCPUs (AMD EPYC, Intel Xeon).", "CCSD(T) in a quadruple-zeta basis, in PySCF, 9 runs (1 atoms): 4 to 10 s each on 4 vCPUs (AMD EPYC)."]}